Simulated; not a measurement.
{"title": "Ligand's removal by a reducing agent's fragment, on bare Ru(0001): first BF₃ dissociates at its bond to F; and in this step the two parts join again and leave", "sort": "ligand's removal by a reducing agent's fragment", "process": "Steps of this sort occur in the reducing step of a metal's deposition. These molecules and this surface are one of many combinations that were calculated for comparison, and need not be a working process.", "equation": "F* + BF₂* → BF₃", "notation": "A star marks what is bound to the surface.", "surface": "bare Ru(0001), carrying the product of BF₃ → BF₂* + F*. Its B atom is bonded to one Ru of the face's own", "molecules": ["BF₃, boron trifluoride"], "series": [{"series": "on several surfaces: first BF₃ dissociates at its bond to F; and in this step the two parts join again and leave", "what_changes": "the surface", "here": "bare Ru(0001)"}], "method": {"slab": "The slab was cut from the bulk crystal, with 4 atomic layers. The lowest 2 are held at the bulk's places. The cell has r²SCAN+rVV10's own lattice constants. For this record DFT relaxed all but the 32 held atoms of the slab's 68 (Ru₆₄BF₃), in a periodic cell of 10.79 by 10.79 Å at 120° (1.01 nm²) that is 22.5 Å high.", "dft": "Plane-wave PAW DFT in our DFT code, with a cutoff of 570 eV (around which the plane waves fade out), a 3×3 mesh of k-points shifted from Γ by 0.5 and 0.5 of a step, Gaussian smearing of 0.2 eV and a dipole correction. Each gas is one molecule in a box, at the same cutoff. Structures were converged on r²SCAN+rVV10's own forces, to 0.03 eV/Å unless a doubt says otherwise, by our optimiser, in which a learned potential only chooses the next point. Each energy is then a single point with a search for lower electronic states, magnetic ones included. The values in rev-vdW-DF2 and RPBE are such single points on r²SCAN+rVV10's structures, and not those methods' own minima or saddles. RPBE has no dispersion term, so can put a state that dispersion binds, as it does a large adsorbed molecule, far too high. The values on a finer k-mesh are single points on the same structures. VASP 6.6.1 repeated r²SCAN+rVV10's single points, with its own PAW datasets and a cutoff of 600 eV.", "search": "Paths were searched with the potential PET-MAD (PET-MAD-S 1.6, learned from r²SCAN without spin), with D3(BJ) added. From 1 choice of reacting atoms it relaxed 189 poses with the bonds half made, tried to climb from 1 of them to saddles, and drove the bonds from 20 other starts, and found 21 paths, repeats included. A second learned potential made 116 further searches for saddles. 5 of the lowest paths were then tried in DFT. The record gives one that runs downhill from the gas if there is one, and otherwise the lowest, preferring those without side reactions. Each saddle has a negative curvature in DFT, and was followed down on both sides. A lower path, or another reaction altogether, may exist.", "zero_point_terms": "They are harmonic, from the vibrations of 9 atoms at and around the reacting bonds, with all the others held. Each is for r²SCAN+rVV10's own states, and needn't suit a method whose value is between others.", "warnings": "The optimiser's points go through the program's interface for dynamics, which can warn of a trajectory's energy whenever the search jumps to an unrelated structure. A real change of electronic state at a given structure shows against its single point, and is then listed as a doubt."}, "known_errors": ["This sort of step hasn't been checked against measurements. Where 17 of our saddles' energies from the gas were set against experiments, mostly for small molecules on silicon and metals, r²SCAN+rVV10 was off by 0.38 eV on average (70% of their mean size), and too low in 16. On the same structures the error was 0.30 eV (55%) in rev-vdW-DF2, 0.28 eV (51%) in RPBE.", "In 97 random steps of this kind, searched with one potential, a second search with twice the tries found a path more than 0.1 eV lower, or one with no barrier, in 16, where barriers averaged 0.9 eV. Three slower ones hadn't ended, and neither search can find a mechanism that wasn't among its routes.", "On our structures, mostly of non-metals, VASP's single points repeated 133 of r²SCAN+rVV10's barriers to 0.008 eV on average (1% of their mean size), and 159 reaction energies to 0.012 eV (1%). A finer k-mesh moved such values by under 0.01 eV on average (under 1%), and by 0.17 eV at most.", "Energies are electronic ones, extrapolated to no smearing, with no zero-point, thermal or entropy terms and no spin–orbit coupling. They hold for this slab and coverage, and the slab's size wasn't varied for this case."], "reacting_bonds": {"site_and_mechanism": "from neighbouring sites", "bonds_to_form": ["B65–F67"], "bonds_free_to_break_or_stay": ["B65–Ru50", "F67–Ru55", "F67–Ru56", "F67–Ru60", "F66–Ru51"]}, "outcome": "One saddle was found on the path. The path's largest rise is from the path's end to the products apart.", "values": [{"quantity": "barrier", "definition": "The energy of the saddle less that of the surface before the step. The path itself starts 0.12 eV above the latter, and no barrier between those two was calculated.", "eV": {"r²SCAN+rVV10": 0.23, "rev-vdW-DF2": 0.19, "RPBE": 0.18, "r²SCAN+rVV10 on a finer k-mesh": 0.23, "r²SCAN+rVV10 in VASP": 0.23}, "agreement": "The slab's 2 methods with dispersion span 0.04 eV, or 17% of r²SCAN+rVV10's value.", "zero_point_term_to_add_eV": {"r²SCAN+rVV10": 0.0}}, {"quantity": "reverse barrier", "definition": "The energy of the saddle less that of the path's end.", "eV": {"r²SCAN+rVV10": 0.64, "rev-vdW-DF2": 0.55, "RPBE": 0.52, "r²SCAN+rVV10 on a finer k-mesh": 0.66, "r²SCAN+rVV10 in VASP": 0.61}, "agreement": "The slab's 2 methods with dispersion span 0.09 eV, or 14% of r²SCAN+rVV10's value.", "zero_point_term_to_add_eV": {"r²SCAN+rVV10": -0.02}}, {"quantity": "largest rise", "definition": "Each method's own largest rise from one state to a later one, between the reactants and the products, among the states that it calculated. In r²SCAN+rVV10 it's from the path's end to the products apart.", "eV": {"r²SCAN+rVV10": 0.37, "rev-vdW-DF2": 0.19, "RPBE": 0.18, "r²SCAN+rVV10 on a finer k-mesh": 0.37, "r²SCAN+rVV10 in VASP": 0.34}, "agreement": "The slab's 2 methods with dispersion span 0.18 eV, or 49% of r²SCAN+rVV10's value.", "zero_point_term_to_add_eV": {"r²SCAN+rVV10": 0.02}}, {"quantity": "reaction energy", "definition": "The energy of the products apart less that of the surface before the step. It's negative where the step releases energy. The surface after was relaxed from this path's end, and may not be in its lowest form.", "eV": {"r²SCAN+rVV10": -0.05, "rev-vdW-DF2": -0.32, "RPBE": -1.05, "r²SCAN+rVV10 on a finer k-mesh": -0.06, "r²SCAN+rVV10 in VASP": -0.04}, "agreement": "The slab's 2 methods with dispersion agree on the sign, and span 0.27 eV. RPBE, without dispersion, has the same sign as r²SCAN+rVV10.", "zero_point_term_to_add_eV": {"r²SCAN+rVV10": 0.05}}, {"quantity": "reaction energy before anything leaves", "definition": "The energy of the path's end less that of the surface before the step.", "eV": {"r²SCAN+rVV10": -0.42, "rev-vdW-DF2": -0.36, "RPBE": -0.34, "r²SCAN+rVV10 on a finer k-mesh": -0.42, "r²SCAN+rVV10 in VASP": -0.38}, "agreement": "The slab's 2 methods with dispersion agree on the sign, and span 0.06 eV, or 14% of r²SCAN+rVV10's value. RPBE, without dispersion, has the same sign as r²SCAN+rVV10.", "zero_point_term_to_add_eV": {"r²SCAN+rVV10": 0.03}}, {"quantity": "desorption energy of what leaves", "definition": "The energy of the products apart less that of the path's end. It includes the surface's relaxation afterwards, and no barrier to it was searched for.", "eV": {"r²SCAN+rVV10": 0.37, "rev-vdW-DF2": 0.04, "RPBE": -0.7, "r²SCAN+rVV10 on a finer k-mesh": 0.37, "r²SCAN+rVV10 in VASP": 0.34}, "agreement": "The slab's 2 methods with dispersion agree on the sign, and span 0.33 eV, or 89% of r²SCAN+rVV10's value. RPBE, without dispersion, has the opposite sign to r²SCAN+rVV10.", "zero_point_term_to_add_eV": {"r²SCAN+rVV10": 0.02}}], "rate_constants": {"about": "log₁₀ of rates in s⁻¹ over one saddle at one site, by harmonic transition-state theory. Each takes its method's energies, and r²SCAN+rVV10's quantum vibrations of the atoms that the zero-point terms cover, with those under 50 cm⁻¹ raised to that. The spread is that of the methods with dispersion. It isn't the whole error, since tunnelling, other paths, anharmonic motion and the other atoms' entropy are left out. None is given where a barrier is too low for the theory, or from a molecule that the method binds by under 3kT. They haven't been checked against measurements, and aren't rates of growth or etching.", "tables": [{"of": "From the surface before the step over the saddle. Another stretch of the step rises by more than this barrier, so the whole step can be slower.", "rates": [{"celsius": 100, "log10_per_second": {"r²SCAN+rVV10": 9.2, "rev-vdW-DF2": 9.6, "RPBE": 9.9}, "spread_in_decades": 0.4}, {"celsius": 200, "log10_per_second": {"r²SCAN+rVV10": 9.8, "rev-vdW-DF2": 10.2, "RPBE": 10.4}, "spread_in_decades": 0.4}, {"celsius": 300, "log10_per_second": {"r²SCAN+rVV10": 10.2, "rev-vdW-DF2": 10.6, "RPBE": 10.7}, "spread_in_decades": 0.4}, {"celsius": 400, "log10_per_second": {"r²SCAN+rVV10": 10.5, "rev-vdW-DF2": 10.8, "RPBE": 10.9}, "spread_in_decades": 0.3}]}, {"of": "Backwards from the path's end over the saddle. The molecule can desorb instead, so this doesn't rank gases by how readily they react.", "rates": [{"celsius": 100, "log10_per_second": {"r²SCAN+rVV10": 4.0, "rev-vdW-DF2": null, "RPBE": null}}, {"celsius": 200, "log10_per_second": {"r²SCAN+rVV10": 5.8, "rev-vdW-DF2": null, "RPBE": null}}, {"celsius": 300, "log10_per_second": {"r²SCAN+rVV10": 6.9, "rev-vdW-DF2": null, "RPBE": null}}, {"celsius": 400, "log10_per_second": {"r²SCAN+rVV10": 7.8, "rev-vdW-DF2": null, "RPBE": null}}]}]}, "notes": ["Where two minima follow each other on the path, the saddle between them wasn't located. They can differ in conformation or in bonding.", "A separate search over sites and conformers found no product of this equation alone that lies more than 0.05 eV below this path's."], "states": {"about": "All of these are r²SCAN+rVV10's, unless a key names another method. An atom's number is its place in the cell, and a bonded neighbour is any atom within about 1.3 times the sum of the covalent radii, which at a saddle can be a mere contact. Energies count from the surface before the step, with any arriving gas far away. An imaginary wavenumber is from DFT's curvature along a direction that the optimiser's model gave, so its size is a lower limit. Stiff vibrations are the harmonic ones above 1300 cm⁻¹, of the atoms around the reacting bonds alone. Where a molecule has no bound empty level, its LUMO is a state of its box. A d band's centre is taken from 10 eV below the Fermi level to 5 eV above. The dipole is the whole cell's, and is positive where its positive end is on top.", "in_order": [{"state": "the surface before the step", "is": "a minimum", "energy_eV": 0.0, "lengths_Å": {"B65–F67": 3.5, "B65–Ru50": 2.1, "F67–Ru55": 2.23, "F67–Ru56": 2.24, "F67–Ru60": 2.27, "F66–Ru51": 2.36}, "bonded_neighbours_Å": {"Ru50": "B65 2.10, 9 Ru at 2.59 to 2.73", "Ru51": "F66 2.36, 9 Ru at 2.56 to 2.75", "Ru55": "F67 2.23, 9 Ru at 2.56 to 2.75", "Ru56": "F67 2.24, 9 Ru at 2.57 to 2.74", "Ru60": "F67 2.27, 9 Ru at 2.57 to 2.73", "B65": "F68 1.32, F66 1.38, Ru50 2.10", "F66": "B65 1.38, Ru51 2.36", "F67": "Ru55 2.23, Ru56 2.24, Ru60 2.27"}, "bader_charges_e": {"Ru50": -0.14, "Ru51": 0.11, "Ru55": 0.15, "Ru56": 0.14, "Ru60": 0.12, "B65": 1.55, "F66": -0.85, "F67": -0.67}, "work_function_eV": 5.48, "d_band_centres_from_the_fermi_level_eV": {"Ru50": -1.75, "Ru51": -1.71, "Ru55": -1.73, "Ru56": -1.7, "Ru60": -1.7}, "dipole_e_Å": -0.18}, {"state": "the path's start", "is": "a minimum", "energy_eV": 0.12, "lengths_Å": {"B65–F67": 3.47, "B65–Ru50": 3.0, "F67–Ru55": 3.57, "F67–Ru56": 2.24, "F67–Ru60": 2.27, "F66–Ru51": 2.42}, "other_bonds_since_the_reactants": "Ru55–B65 and Ru57–F67 formed"}, {"state": "intermediate 1", "is": "a minimum", "energy_eV": 0.21, "lengths_Å": {"B65–F67": 2.7, "B65–Ru50": 3.24, "F67–Ru55": 3.64, "F67–Ru56": 1.96, "F67–Ru60": 3.5, "F66–Ru51": 2.35}, "other_bonds_since_the_reactants": "Ru55–B65 formed"}, {"state": "the saddle", "is": "a saddle", "energy_eV": 0.23, "lengths_Å": {"B65–F67": 2.21, "B65–Ru50": 3.32, "F67–Ru55": 3.35, "F67–Ru56": 1.98, "F67–Ru60": 3.36, "F66–Ru51": 2.33}, "angles_deg": {"Ru50–B65–F67": 136, "Ru55–F67–B65": 39, "Ru56–F67–B65": 90, "Ru60–F67–B65": 79}, "imaginary_wavenumber_per_cm": 158, "bonded_neighbours_Å": {"Ru50": "9 Ru at 2.55 to 2.72", "Ru51": "F66 2.33, 9 Ru at 2.57 to 2.74", "Ru55": "B65 2.14, 9 Ru at 2.59 to 2.73", "Ru56": "F67 1.98, 9 Ru at 2.57 to 2.74", "Ru60": "9 Ru at 2.55 to 2.73", "B65": "F68 1.32, F66 1.38, Ru55 2.14", "F66": "B65 1.38, Ru51 2.33", "F67": "Ru56 1.98"}, "bader_charges_e": {"Ru50": -0.03, "Ru51": 0.12, "Ru55": -0.13, "Ru56": 0.3, "Ru60": -0.01, "B65": 1.65, "F66": -0.84, "F67": -0.66}, "work_function_eV": 5.65, "dipole_e_Å": -0.27, "other_bonds_since_the_reactants": "Ru55–B65 formed"}, {"state": "the path's end", "is": "a minimum", "energy_eV": -0.42, "lengths_Å": {"B65–F67": 1.38, "B65–Ru50": 3.76, "F67–Ru55": 3.47, "F67–Ru56": 2.38, "F67–Ru60": 3.64, "F66–Ru51": 2.39}, "bonded_neighbours_Å": {"Ru50": "9 Ru at 2.55 to 2.72", "Ru51": "F66 2.39, 9 Ru at 2.59 to 2.77", "Ru55": "F68 2.40, 9 Ru at 2.59 to 2.77", "Ru56": "F67 2.38, 9 Ru at 2.59 to 2.77", "Ru60": "9 Ru at 2.55 to 2.73", "B65": "F66 1.37, F68 1.37, F67 1.38", "F66": "B65 1.37, Ru51 2.39", "F67": "B65 1.38, Ru56 2.38"}, "bader_charges_e": {"Ru50": -0.04, "Ru51": 0.04, "Ru55": 0.04, "Ru56": 0.05, "Ru60": -0.04, "B65": 2.11, "F66": -0.85, "F67": -0.85}, "work_function_eV": 5.21, "dipole_e_Å": -0.02, "other_bonds_since_the_reactants": "Ru55–F68 formed"}, {"state": "the surface after the step", "is": "a minimum", "bonded_neighbours_Å": {"Ru50": "9 Ru at 2.57 to 2.70", "Ru51": "9 Ru at 2.57 to 2.70", "Ru55": "9 Ru at 2.57 to 2.70", "Ru56": "9 Ru at 2.57 to 2.70", "Ru60": "9 Ru at 2.57 to 2.70"}, "bader_charges_e": {"Ru50": -0.06, "Ru51": -0.06, "Ru55": -0.06, "Ru56": -0.06, "Ru60": -0.06}, "work_function_eV": 5.15, "dipole_e_Å": 0.02}, {"state": "the leaving gas", "is": "a molecule of BF₃", "lengths_Å": {"B65–F67": 1.31}, "stiff_vibrations_per_cm": [1462, 1462], "bonded_neighbours_Å": {"B65": "F67 1.31, F66 1.31, F68 1.31", "F66": "B65 1.31", "F67": "B65 1.31"}, "bader_charges_e": {"B65": 2.51, "F66": -0.84, "F67": -0.84}, "homo_lumo_gap_eV": {"r²SCAN+rVV10": 10.2}}]}, "structures": {"about": "Positions in Å of the reacting groups and the atoms that hold them, with the vacuum along +z. The slab is periodic in its plane, so two bonded atoms may be printed a cell apart. The minima and saddles are r²SCAN+rVV10's.", "the path's start": "Ru50 0.00 3.09 12.30; Ru51 -1.37 5.45 12.31; Ru55 1.32 5.43 12.33; Ru56 0.02 7.81 12.31; Ru57 1.35 10.12 12.31; Ru60 2.67 7.79 12.31; B65 0.60 5.24 14.30; F66 -0.72 5.42 14.65; F67 1.32 8.61 13.94; F68 1.36 5.00 15.35", "the saddle": "Ru50 0.00 3.09 12.29; Ru51 -1.36 5.43 12.31; Ru55 1.33 5.44 12.34; Ru56 0.00 7.80 12.32; Ru57 1.36 10.14 12.29; Ru60 2.72 7.79 12.29; B65 0.53 5.68 14.31; F66 -0.80 5.41 14.57; F67 0.01 7.83 14.29; F68 1.28 5.76 15.38", "the path's end": "Ru50 0.00 3.08 12.30; Ru51 -1.39 5.43 12.34; Ru55 1.38 5.43 12.34; Ru56 0.00 7.83 12.34; Ru57 1.35 10.13 12.30; Ru60 2.72 7.80 12.30; B65 0.00 6.23 14.36; F66 -1.15 5.57 14.71; F67 0.00 7.56 14.70; F68 1.15 5.57 14.72"}, "run_times": ["search for the lowest product with the learned potential PET-MAD and D3(BJ), 2 runs (68 atoms): 136 to 365 s each on 16 vCPUs (AMD EPYC, Intel Xeon).", "first guesses at the step's saddles with the learned potential PET-MAD and D3(BJ), 2 runs (68 atoms): 196 to 283 s each on 16 vCPUs (AMD EPYC).", "relaxations with a learned potential, and not DFT, 2 runs (64 to 68 atoms): 5 to 14 s each on one shared H100.", "checks of the proposed structures with the learned potential PET-MAD and D3(BJ), 3 runs (68 atoms): 22 to 62 s each on 8 vCPUs (AMD EPYC).", "r²SCAN+rVV10 relaxation in our DFT code, with the learned potential PET-MAD choosing the steps, 9 runs (64 to 68 atoms): 127 to 277 s each on 16 vCPUs (AMD EPYC, AMD EPYC 9755, Intel Xeon).", "r²SCAN+rVV10 single point in our DFT code, with a search for lower electronic states, 13 runs (64 to 68 atoms): 673 to 1,466 s each on 16 vCPUs (AMD EPYC, AMD EPYC 9755, Intel Xeon 6975P-C).", "r²SCAN+rVV10 relaxation of a molecule in our DFT code, with the learned potential PET-MAD choosing the steps, 2 runs (4 atoms): 33 to 55 s each on 8 vCPUs (Intel Xeon).", "r²SCAN+rVV10 single point of a molecule in our DFT code, with a search for lower electronic states, 3 runs (4 atoms): 36 to 56 s each on 8 vCPUs (Intel Xeon).", "search for the step's paths with the learned potential PET-MAD and D3(BJ) (68 atoms): 1,255 s on 16 vCPUs (AMD EPYC).", "searches for saddles and their ends with a learned potential, and not DFT, 3 runs (68 atoms): 3 to 60 s each on one shared H100.", "r²SCAN+rVV10 search for saddles and their ends in our DFT code, with the learned potential PET-MAD choosing the steps (68 atoms): 6,345 s on 16 vCPUs (AMD EPYC).", "rev-vdW-DF2 single point of a molecule in our DFT code, with a search for lower electronic states (4 atoms): 48 s on 8 vCPUs (Intel Xeon).", "RPBE single point of a molecule in our DFT code, with a search for lower electronic states (4 atoms): 12 s on 8 vCPUs (AMD EPYC 9755).", "rev-vdW-DF2 single point in our DFT code, with a search for lower electronic states (68 atoms): 371 s on 16 vCPUs (AMD EPYC).", "RPBE single point in our DFT code, with a search for lower electronic states (68 atoms): 507 s on 16 vCPUs (Intel Xeon).", "r²SCAN+rVV10 single point in our DFT code, with a search for lower electronic states (68 atoms): 1,208 s on 32 vCPUs (Intel Xeon).", "rev-vdW-DF2 single points on 3 structures in our DFT code, with a search for lower electronic states (68 atoms): 904 s on 16 vCPUs (AMD EPYC).", "RPBE single points on 3 structures in our DFT code, with a search for lower electronic states (68 atoms): 1,078 s on 16 vCPUs (AMD EPYC).", "r²SCAN+rVV10 single points on 3 structures in our DFT code, with a search for lower electronic states (68 atoms): 3,900 s on 32 vCPUs (AMD EPYC 9755).", "r²SCAN+rVV10 force constants by finite differences in our DFT code, 4 runs (64 to 68 atoms): 1,458 to 4,945 s each on 16 vCPUs (AMD EPYC, Intel Xeon).", "r²SCAN+rVV10 force constants by finite differences in our DFT code (4 atoms): 176 s on 8 vCPUs (Intel Xeon)."]}